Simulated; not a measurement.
{"material": "amorphous Al₇₃Si₁₆Zr₁₁ oxide", "nominal_atomic_percent": {"Al": 27.7, "O": 62.05, "Si": 6.07, "Zr": 4.17}, "how_its_cells_were_made": "The learned potential PET-MAD-S 1.6 cooled 6 melts of about 101 atoms (starting temperature 3200 to 3500 K) at 70 to 76 K/ps, with its pressure corrected to DFT's, to 45% of their starting temperature, and then to 300 K in a few ps. VASP, in r²SCAN+rVV10 without spin, then relaxed each glass's atoms and volume at 0 K. Springs kept the hot anions from pairing. So fast a quench leaves more disorder than a real glass has, and the composition may really crystallise or unmix.", "cell": "Number 6 of 6. One cell's values scatter about the glass's.", "atoms_in_the_cell": {"Al": 28, "O": 64, "Si": 7, "Zr": 4}, "structure": {"method": "A learned potential's quench, last relaxed in r²SCAN+rVV10 by our DFT code.", "cubic_cell_side_angstrom": 10.575, "positions_angstrom": {"Al": [[3.75, 4.89, 9.97], [3.48, 3.7, 2.26], [8.6, 5.86, 9.74], [1.02, 10.09, 7.09], [7.77, 1.24, 10.08], [2.01, 5.97, 7.24], [5.77, 8.63, 1.32], [6.93, 4.92, 1.62], [8.07, 8.88, 10.13], [9.36, 9.08, 4.97], [5.43, 5.08, 4.27], [3.16, 6.25, 2.07], [9.37, 1.48, 5.15], [7.75, 2.74, 3.18], [0.74, 4.27, 9.02], [6.46, 3.83, 8.84], [4.76, 2.37, 6.46], [0.72, 2.47, 3.47], [3.19, 9.18, 2.09], [9.98, 7.77, 7.77], [8.06, 10.32, 7.27], [5.47, 1.08, 1.71], [4.6, 1.74, 9.6], [0.89, 8.95, 10.28], [10.25, 4.66, 6.15], [1.09, 2.16, 6.69], [6.55, 0.28, 4.52], [6.03, 6.45, 10.08]], "O": [[5.29, 1.03, 5.48], [2.88, 4.79, 0.95], [8.12, 10.34, 9.11], [7.77, 6.24, 0.69], [1.68, 6.34, 2.92], [0.18, 2.9, 5.18], [6.49, 7.49, 2.61], [6.26, 3.27, 7.13], [0.18, 4.08, 2.62], [6.01, 1.15, 10.57], [8.25, 0.0, 5.11], [0.59, 9.02, 5.37], [0.21, 6.22, 7.33], [4.62, 1.27, 7.9], [2.83, 2.55, 6.22], [2.14, 7.73, 9.99], [2.91, 9.09, 3.79], [8.85, 7.47, 9.09], [9.77, 8.8, 0.49], [0.02, 0.75, 6.28], [1.21, 0.58, 3.8], [4.6, 3.84, 5.27], [4.5, 2.46, 1.84], [10.32, 5.62, 4.71], [4.13, 5.18, 3.11], [3.08, 1.36, 10.26], [2.32, 5.01, 8.78], [8.64, 4.33, 6.78], [8.06, 3.54, 1.57], [0.51, 3.66, 7.43], [4.75, 3.53, 9.31], [5.86, 9.23, 4.48], [6.46, 9.68, 7.11], [6.73, 4.39, 3.32], [2.44, 3.26, 3.69], [4.36, 6.51, 9.39], [4.03, 9.23, 8.75], [0.89, 1.94, 1.73], [5.5, 5.15, 0.61], [0.58, 8.96, 8.37], [9.11, 1.28, 0.68], [2.94, 7.39, 7.39], [6.69, 1.25, 3.0], [7.02, 5.48, 8.94], [2.28, 5.1, 5.76], [7.46, 9.41, 1.24], [1.6, 1.05, 8.06], [1.6, 9.41, 1.42], [0.67, 0.17, 10.25], [8.15, 7.85, 4.38], [2.57, 10.22, 6.1], [7.85, 2.65, 4.98], [9.73, 9.38, 3.19], [4.03, 7.69, 1.57], [4.73, 10.05, 1.76], [8.34, 1.56, 7.09], [9.06, 8.88, 6.77], [6.3, 8.15, 10.21], [9.97, 4.82, 10.02], [5.82, 6.57, 5.03], [0.85, 2.77, 9.91], [7.74, 2.85, 9.43], [9.76, 6.38, 2.26], [9.45, 1.79, 3.31]], "Si": [[7.79, 3.0, 6.58], [1.82, 9.87, 4.63], [0.26, 5.64, 3.2], [3.35, 7.77, 8.92], [6.51, 7.78, 4.25], [2.95, 3.8, 5.16], [1.6, 1.32, 9.67]], "Zr": [[4.61, 10.0, 6.96], [8.64, 7.96, 2.23], [10.55, 0.11, 1.82], [9.96, 3.14, 0.9]]}}, "density": {"method": "The volume that VASP's r²SCAN+rVV10 gave after the learned potential's quench.", "known_error": "It was 4% from the measured density (root mean square) in 45 oxide glasses and dense films.", "g_per_cm3": 3.29}, "thermal_conductivity": {"method": "Calculated by the harmonic theory of Allen and Feldman, in r²SCAN+rVV10 without spin, by our plane-wave PAW DFT code. That relaxed the cell's atoms again at its volume, to 0.003 eV/Å, and found its force constants by perturbation theory, at 500 eV and Γ. They were interpolated to 4×4×4 wavevectors, with the long-ranged forces of the Born charges. A mode's diffusivity sums its couplings to the others by the heat flux, and we gave that sum's delta function a Gaussian's standard deviation of 1.5 meV, which is four spacings of the lower half of the modes. The modes have Bose–Einstein statistics, and the structure is frozen at every temperature. Anharmonicity, the long free paths of sound waves, any electrons' heat and a film's interfaces are left out.", "known_error": "It usually reads low, and it failed its check on films. For about 55 bulk oxide glasses at room temperature, it gave a median 0.8 of the measured value, and 0.65 to 1.1 for eight in ten. About a quarter of those were measured as diffusivities, which we multiplied by our own heat capacities. For 19 oxide and nitride films the median was 0.8 too, but that range was 0.5 to 1.6, and it predicted the changes between one laboratory's films no better than assuming none. In–Zn and In–Ga–Zn oxides read 0.45 to 0.75, and no oxide of Hf or Zr could be checked. Other temperatures are nearly unchecked, and the cold values can be much lower still, as Si₃N₄'s was at 100 K.", "at_300_k_w_per_m_k": 1.15, "along_x_y_and_z_at_300_k_w_per_m_k": [1.2, 1.05, 1.22], "by_temperature_w_per_m_k": {"100 K": 0.465, "150 K": 0.717, "200 K": 0.908, "250 K": 1.05, "300 K": 1.15, "400 K": 1.29, "500 K": 1.37, "600 K": 1.42}}, "dielectric_response": {"method": "Perturbation theory in r²SCAN+rVV10 by our DFT code, on a shifted 2×2×2 mesh, with the ions' part from the harmonic modes at Γ. One soft mode can dominate that part in a cell.", "known_error": "These weren't themselves checked against measurements. In 356 oxide cells both constants were a median 2% above those of a method in VASP, whose static constant erred by about 25% against measured oxides. That one was 1.6 to 1.8 times too high for five of nine films with much La or Zr, and only 0.4 to 0.6 of the four highest measured constants, those of Nb₂O₅, SrTa₂O₆, LaLuO₃ and a bismuth borate.", "electronic_dielectric_constant": 2.88, "static_dielectric_constant": 8.42, "mean_born_charges_e": {"Al": 2.8, "O": -1.86, "Si": 3.22, "Zr": 4.45}}, "run_times": ["r²SCAN+rVV10 relaxation, perturbation theory with a field and Allen–Feldman sums in our DFT code (103 atoms): 363 s on 16 vCPUs (AMD EPYC)."]}